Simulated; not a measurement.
{"formula": "ScVO4", "space_group": "I4_1/a", "property": "point defect", "of": {"defect": "Cl on O's site"}, "method": {"name": "HSE06 supercell at one k-point, with the atoms held where r²SCAN left them after a search in PBEsol, and corrected for its size", "program": "VASP 6.6.1, with our DFT code for the band gap and the permittivities, and pydefect 0.10.1 for the correction", "known_error": "Twenty donors' levels were 0.13 eV from measured ones on average, but the eight deeper than 0.1 eV were 0.3 off and the worst 1.2."}, "notes": ["Charges from +1 to −1 were calculated, in a supercell of 96 atoms whose images lie 9.7 Å apart. There, at one mean-value k-point, away from Γ, VASP relaxed seven defect structures with PBEsol, and then, with r²SCAN, the best at each charge that the defect held. A relaxation stops, often at its first step in the second functional, once it is predicted to gain under 4 meV more in the first or 8 meV in the second, and that gain is counted. One that runs out of steps may have up to 50 meV left. The size correction (after Kumagai and Oba) uses a static permittivity of 16 to 25 by axis.", "Only the nearest neighbours are listed, so longer bonds may be left out.", "In such a compound of V, HSE06's gap may be too wide as well as too narrow, and the levels' depths err with it.", "The remaining notes are on the crystal's structure and ground state.", "In our tests on thirteen oxides of pentavalent V, the gap in r²SCAN was from 13% narrower than the measured one to 30% wider, and more often wider."], "caution": "Some of these results are doubtful; see the notes after them.", "values": {"host_band_gap_eV": 3.98, "stable_charges": [1, 0], "further_charges_may_be_stable": true, "transition_levels": [{"charges": "+1/0", "above_valence_band_eV": 2.39, "below_conduction_band_eV": 1.59}]}, "structure": {"origin_choice": 2, "cell": {"a": 4.851, "c": 10.621}, "sites": [["Sc", "4a", 0, 0.25, 0.125], ["V", "4b", 0, 0.25, 0.625], ["O", "16f", 0.1617, 0.0111, 0.2928]], "relaxed_in": "r²SCAN", "starting_structure": "a calculated one from the Open Quantum Materials Database"}, "ground_state": {"method": "r²SCAN", "program": "our DFT code", "energy_above_hull_meV_per_atom": 24, "magnetic_order": "none"}, "notes_on_the_results": {"notes": ["VASP then ran HSE06 on two of the defect's structures and on the perfect cell, with the atoms held. Those are the states that were stable in r²SCAN or might become so, and the hybrid hasn't tested any other charge. The valence-band top is the perfect cell's highest level, moved by r²SCAN's step from its k-point to the true top, and the gap of 4.0 eV is HSE06's by our DFT code.", "As the Fermi level rises through the gap, the defect's charge goes from +1 to 0. (+1/0) lies 2.39 eV above the valence-band top and 1.59 eV below the conduction-band bottom. No negative state was found to be stable in the gap.", "Counting from the valence-band top, the study from r²SCAN's energies, in the same gap, has (+1/0) at 2.73 eV.", "At a charge of +1, it has 2 V at 2.31 to 2.81 Å, 2 Sc at 2.46 to 2.54 Å and 6 O at 2.64 to 2.77 Å, where O had 2 V at 1.73 to 2.73 Å, 2 Sc at 2.19 to 2.27 Å and 6 O at 2.59 to 2.74 Å, and one V atom has moved 0.7 Å away from the defect's site. At a charge of 0, with one unpaired electron and 85% of the atoms' spin on one V, it has 2 V at 2.31 to 2.76 Å, 2 Sc at 2.44 to 2.50 Å and 4 O at 2.65 to 2.77 Å, where O had 2 V at 1.73 to 2.73 Å, 2 Sc at 2.19 to 2.27 Å and 4 O at 2.59 to 2.72 Å.", "At a charge of −1 the extra electrons spread widely from each of the search's usual starting structures that settled in PBEsol, whose conduction band lies too low. So three distorted starting structures were relaxed again at a k-point where that band lies 0.08 eV higher. None gave a settled structure with those electrons localised in the gap. A DX centre isn't ruled out.", "The remaining notes are on the crystal's structure and ground state.", "The crystal lies 24 meV per atom above another structure of this formula, a measured one (COD 4501809) in space group I4_1/amd."]}, "run_times": {"this_property": ["Our DFT code, r²SCAN single point (12 atoms, 75 k-points): 4 s on 4 vCPUs (AMD EPYC).", "Our DFT code, HSE06 single point with band energies (12 atoms, 75 k-points, bands at 1 k-point): 24 s on 16 vCPUs (AMD EPYC).", "Our DFT code, r²SCAN single point with band energies (12 atoms, 147 k-points, bands at 4 k-points): 6 s on 4 vCPUs (AMD EPYC).", "Our DFT code, r²SCAN DFPT Γ-point phonons, permittivity and Born charges with their ground state (12 atoms, 128 k-points, further k-points of its own for the field's response): 15 s on 16 vCPUs (AMD EPYC).", "pydefect, finite-size charge corrections, 8 runs: 2 to 3 s each on 4 vCPUs, summing to 20 s.", "Its runs, timed or not, include those on the perfect crystal, and the semilocal search for the defect's structures."]}}